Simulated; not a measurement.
{"formula": "CdGaON", "space_group": "Pca2_1", "property": "point defect", "of": {"defect": "O vacancy"}, "method": {"name": "DD-RSH-CAM supercell at one k-point, with the atoms held where r²SCAN left them after a search in PBEsol, and corrected for its size", "program": "VASP 6.6.1, with our DFT code for the band gap and the permittivities, and pydefect 0.10.1 for the correction", "known_error": "Seven anion vacancies' levels were 0.2 eV from measured ones on average."}, "notes": ["Charges from +2 to 0 were calculated, in a supercell of 64 atoms whose images lie 10.5 Å apart. There, at one mean-value k-point, away from Γ, VASP relaxed seven defect structures with PBEsol, and then, with r²SCAN, the best at each charge that the defect held. A relaxation stops, often at its first step in the second functional, once it is predicted to gain under 4 meV more in the first or 8 meV in the second, and that gain is counted. One that runs out of steps may have up to 50 meV left. The size correction (after Kumagai and Oba) uses a static permittivity of 10.1 to 12.8 by axis.", "In our tests on nine oxides of Zn, Cd or main-group metals, DD-RSH-CAM's gap was always wider than the measured one, by 0.7 eV on average. So this gap may be too wide, and levels may lie nearer one edge or both than is given.", "The remaining notes are on the crystal's structure and ground state.", "The gap of an oxide of Zn, Cd, In or tetravalent Sn in r²SCAN is often half the real one."], "caution": "Some of these results are doubtful; see the notes after them.", "values": {"host_band_gap_eV": 2.08, "stable_charges": [2, 0], "further_charges_may_be_stable": true, "transition_levels": [{"charges": "+2/0", "above_valence_band_eV": 1.35, "below_conduction_band_eV": 0.73}]}, "structure": {"cell": {"a": 5.803, "b": 6.92, "c": 5.347}, "sites": [["Cd", "4a", 0.0711, 0.1448, 0], ["Ga", "4a", 0.0909, 0.6051, 0.0097], ["O", "4a", 0.0479, 0.1516, 0.4268], ["N", "4a", 0.1042, 0.5937, 0.3694]], "relaxed_in": "r²SCAN", "starting_structure": "a calculated one from the Open Quantum Materials Database"}, "ground_state": {"method": "r²SCAN", "program": "our DFT code", "energy_above_hull_meV_per_atom": 51, "magnetic_order": "none"}, "notes_on_the_results": {"notes": ["VASP then ran DD-RSH-CAM on three of the defect's structures and on the perfect cell, with the atoms held. Those are the states that were stable in r²SCAN or might become so, and the hybrid hasn't tested any other charge. The valence-band top is the perfect cell's highest level, moved by r²SCAN's step from its k-point to the true top, and the gap of 2.1 eV is DD-RSH-CAM's by our DFT code. DD-RSH-CAM's share of exact exchange falls from 100% at short range to 18% at long range, which is the inverse of the crystal's electronic permittivity, and is half way between at 0.4 Å.", "As the Fermi level rises through the gap, the defect's charge goes from +2 to 0. (+2/0) lies 1.35 eV above the valence-band top and 0.73 eV below the conduction-band bottom. It takes more than one electron at once, but there the charge +1 lies 0.09 eV higher, so near that a negative U isn't shown. No negative state was found to be stable in the gap.", "Counting from the valence-band top, the study from r²SCAN's energies, in HSE06's gap of 1.7 eV, has (+2/0) at 0.92 eV. That puts (+2/0) 0.73 eV below HSE06's conduction-band bottom.", "At a charge of +2, its nearest Ga (at first 1.92 Å away) moves about 0.35 Å outwards, and its 3 nearest Cd (at first 2.20 to 2.29 Å away) move about 0.25 Å outwards. At a charge of 0, its nearest Ga (at first 1.92 Å away) moves about 0.15 Å outwards, and its 3 nearest Cd (at first 2.20 to 2.29 Å away) move about 0.3 Å inwards.", "No run was made at a negative charge, since the search stops where PBEsol shows no level of the defect's own for more electrons, so such a state isn't ruled out."]}, "run_times": {"this_property": ["Our DFT code, r²SCAN DFPT permittivity and Born charges with their ground state (16 atoms, 120 k-points, 1,188-point k-mesh for the density and further k-points of its own for the field's response): 6.1 min on 16 vCPUs (AMD EPYC).", "Our DFT code, RPA@r²SCAN dielectric matrix at one q-point with its ground state (16 atoms, 2 k-points, 896 empty bands, 150 eV screening cutoff): 16 s on 16 vCPUs (AMD EPYC).", "Our DFT code, DD-RSH-CAM single point (16 atoms, 90 k-points): 1.7 min on 16 vCPUs (AMD EPYC).", "Our DFT code, r²SCAN single point (16 atoms, 48 k-points): 13 s on 4 vCPUs (Intel Xeon 6975P-C).", "Our DFT code, HSE06 single point (16 atoms, 90 k-points): 99 s on 16 vCPUs (AMD EPYC).", "Our DFT code, r²SCAN single point with band energies (16 atoms, 108 k-points, bands at 4 k-points): 3 s on one H100 GPU.", "Our DFT code, r²SCAN DFPT Γ-point phonons, permittivity and Born charges with their ground state (16 atoms, 120 k-points, 1,188-point k-mesh for the density and further k-points of its own for the field's response): 8.2 min on 16 vCPUs (AMD EPYC).", "pydefect, finite-size charge corrections, 8 runs: 2 to 3 s each on 4 vCPUs, summing to 20 s.", "Its runs, timed or not, include those on the perfect crystal, and the semilocal search for the defect's structures."]}}